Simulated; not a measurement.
{"formula": "AgRu(SO4)2", "space_group": "C2/m", "property": "electronic permittivity and Born charges", "method": {"name": "HSE06 perturbation theory, with the ions held, on the structure from r²SCAN, in its magnetic order and averaged over that order's domains", "program": "dft", "known_error": "In our tests of HSE06 on 15 magnetic insulators, beside four in which it gave no value or didn't finish, the electronic permittivity was typically 6% from the measured one, and no crystal's mean error was much over 10%, except in two compounds of Eu, whose values were 20 and 51% too high, but no tested crystal had a moment on a 4d or 5d metal."}, "notes": ["The indices and the reflectance, at normal incidence, hold well below the gap and above the vibrations, and the polarisability is by Clausius and Mossotti's relation. A single permittivity is a mean over directions, and the single index and the reflectance follow from the mean electronic permittivity. The principal indices are listed lowest first, and the birefringence is their spread.", "Tensors have x along a and y in the plane of a and b, and a Born tensor is that of the atom at its site's listed position, with a row for each direction of the field. An element's sites are numbered in the structure's order.", "The structure's stability wasn't tested in HSE06.", "The remaining notes are on the crystal's structure and ground state.", "r²SCAN can choose the wrong magnetic order, or give one to a crystal that really has none."], "caution": "Some of these results are doubtful; see the notes after them.", "structure": {"cell": {"a": 8.05, "b": 5.175, "c": 7.312, "beta": 89.38}, "sites": [["Ag", "2a", 0, 0, 0], ["Ru", "2c", 0, 0, 0.5], ["S", "4i", 0.3619, 0, 0.2859], ["O", "4i", 0.252, 0, 0.4476], ["O", "4i", 0.2829, 0, 0.1099], ["O", "8j", 0.0248, 0.2666, 0.7026]], "relaxed_in": "r²SCAN", "starting_structure": "a calculated one, made by putting other elements into a structure from the Materials Project or the Crystallography Open Database and relaxing it with the learned potential PET-OMat"}, "values": {"electronic_permittivity": 3.3, "refractive_index": 1.82, "principal_refractive_indices": [1.748, 1.819, 1.881], "birefringence": 0.133, "reflectance_below_the_gap": 0.084, "electronic_polarisability_Å3_per_formula_unit": 15.8, "electronic_permittivity_tensor": [[3.2, 0, 0.12], [0, 3.54, 0], [0.12, 0, 3.16]], "born_charges_e": [{"site": "Ag", "mean": 1.48, "tensor": [[1.4, 0, 0.01], [0, 1.18, 0], [0.27, 0, 1.86]]}, {"site": "Ru", "mean": 3.31, "tensor": [[3.15, 0, 0.51], [0, 3.94, 0], [-0.16, 0, 2.84]]}, {"site": "S", "mean": 4.31, "tensor": [[4.27, 0, -0.73], [0, 5.21, 0], [0.6, 0, 3.46]]}, {"site": "O1", "mean": -1.56, "tensor": [[-2.46, 0, 1.37], [0, -0.86, 0], [0.66, 0, -1.36]]}, {"site": "O2", "mean": -1.46, "tensor": [[-1.4, 0, -0.43], [0, -1.14, 0], [-0.66, 0, -1.85]]}, {"site": "O3", "mean": -1.84, "tensor": [[-1.34, -0.97, -0.23], [-1.02, -2.88, -0.63], [-0.33, -0.53, -1.29]]}]}, "ground_state": {"method": "r²SCAN", "program": "dft", "energy_above_hull_meV_per_atom": 0, "magnetic_order": "antiferromagnetic"}, "notes_on_the_results": {"notes": ["Where the gap without exact exchange is narrow or closed, as it is here, HSE06's electronic permittivity can be far off.", "The remaining notes are on the crystal's structure and ground state.", "Without a U, the gap in r²SCAN of a compound with moments on an open d shell can be several times too narrow.", "The ground state leaves out spin–orbit coupling, which is strong on Ru, and can change or remove the moments, and with them the order and any gap."]}, "run_times": {"this_property": ["HSE06 single point (24 atoms, 32 k-points, spin-polarised): 70 s on 16 vCPUs (AMD EPYC).", "HSE06 DFPT permittivity and Born charges with their ground state (24 atoms, 32 k-points, further k-points of its own for the field's response, spin-polarised): 8.8 min on 32 vCPUs (AMD EPYC).", "Together these used 5.0 vCPU-hours."]}}